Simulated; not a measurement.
{"formula": "NbHSe2", "space_group": "R3m", "property": "effective masses", "method": {"name": "r²SCAN+rVV10 without spin–orbit coupling or phonons, as the bare bands' conductivity masses, averaged over each edge's carriers at 300 K", "program": "The DFT code and BoltzTraP2 26.3.1", "known_error": "In our tests against HSE06 with spin–orbit coupling, r²SCAN's mean masses were 8% off for the electrons of 12 semiconductors and 13% off for the holes of nine, which were mostly too light."}, "notes": ["A carrier's mass is the harmonic mean over directions.", "The distance to the next band is the least at one k-point, among the states within 0.1 eV of the edge.", "Coordinates of k are in the reciprocal axes of the conventional cell.", "The remaining notes are on the crystal's structure and ground state.", "The gap in r²SCAN+rVV10 is typically 20 to 30% too narrow, by our tests."], "structure": {"cell": {"a": 3.424, "c": 20.055}, "sites": [["Nb", "3a", 0, 0, 0], ["H", "3a", 0, 0, 0.3331], ["Se", "3a", 0, 0, 0.5792], ["Se", "3a", 0, 0, 0.754]], "relaxed_in": "r²SCAN+rVV10", "starting_structure": "a calculated one from the Alexandria database"}, "values": {"electron_mass_mₑ": 0.66, "electron_masses_by_direction_mₑ": {"in the ab plane": 0.7, "along c": 0.59}, "electron_density_of_states_mass_mₑ": 2.1, "effective_density_of_conduction_states_at_300_K_per_cm3": 7.7e+19, "conduction_bottom_at": "near k = (0.18, 0.18, 0)", "distance_to_the_next_conduction_band_eV": 0.78, "hole_mass_mₑ": 1.1, "hole_masses_by_direction_mₑ": {"in the ab plane": 0.92, "along c": 1.5}, "hole_density_of_states_mass_mₑ": 2.7, "effective_density_of_valence_states_at_300_K_per_cm3": 1.1e+20, "valence_top_at": "near k = (0.03, 0.03, 1.5)", "distance_to_the_next_valence_band_eV": 0.69}, "ground_state": {"method": "r²SCAN+rVV10", "program": "dft", "energy_above_hull_meV_per_atom": 0, "magnetic_order": "none"}, "run_times": {"this_property": ["r²SCAN+rVV10 single point with band energies, 7 runs (4 atoms, 196 k-points): from 6 s (bands at 1 k-point) to 21 s (bands at 276 k-points) on 4 vCPUs (Intel Xeon), summing to 86 s.", "BoltzTraP2, band interpolation and Boltzmann transport (4 atoms, 2 bands, 586 irreducible k-points): 44 s on 4 vCPUs (AMD EPYC).", "Together these used 8.7 vCPU-minutes."]}}